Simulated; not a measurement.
{"formula": "Ag2MnSiSe4", "space_group": "Pmn2_1", "property": "phonon spectrum", "method": {"name": "harmonic phonons by finite displacements in r²SCAN+rVV10", "program": "The DFT code for the forces and phonopy 4.13 for the interpolation, with our own scripts for the force constants and sums", "known_error": "In our tests of r²SCAN on magnetic insulators, mostly with a U, the highest optical frequency at Γ, without any longitudinal shift, was typically 1% from the measured one and at worst 35% (17 crystals), and the entropy, which lacks the spins' part, up to 22% too low (4)."}, "notes": ["The force constants are from frozen waves at 8 distinct wavevectors, on a superlattice that is at least 13 Å across.", "Its magnetic state has less symmetry than its space group, as has any distortion that comes with it, which can split modes, and where it makes two kinds of one named point, the softer is listed.", "The LO–TO splitting is from Born charges and ε∞ found by perturbation theory with PBEsol+U, on the crystal as relaxed in PBEsol+U, with a U of 3.9 eV on Mn, so the longitudinal modes and the highest frequency are less sure than the rest.", "The optical frequencies at Γ are without the shift of the longitudinal modes.", "The sums over the modes are given whether or not the crystal survives to each temperature, and leave out anharmonicity, thermal expansion and the spins' part.", "An instability between the calculated wavevectors could be missed, as could a weak one to a uniform strain.", "The Debye temperature is that of a Debye spectrum with the same mean frequency, and can lie far from the usual one, which rests on the sound waves.", "The dispersion's lines are in the reciprocal axes of the conventional cell, and run from Γ up to the wave that doubles the primitive cell. A point with * is interpolated, which is least sure for the lowest branches, and can make a real mode imaginary. At ζ = 0 the longitudinal modes have their shift for that direction. The moments make some equivalent directions unlike. Each line is only one of those, and its indices don't say which.", "Wavevectors q are in the reciprocal axes of the conventional cell.", "The remaining notes are on the crystal's structure and ground state.", "Without a U, the gap in r²SCAN+rVV10 of a compound with moments on an open d shell can be several times too narrow.", "r²SCAN+rVV10 can choose the wrong magnetic order, or give one to a crystal that really has none."], "structure": {"cell": {"a": 7.882, "b": 7.256, "c": 6.802}, "sites": [["Ag", "4b", 0.2633, 0.1854, 0], ["Mn", "2a", 0, 0.6453, 0.0345], ["Si", "2a", 0, 0.3249, 0.524], ["Se", "2a", 0, 0.3326, 0.1891], ["Se", "2a", 0, 0.61, 0.6617], ["Se", "4b", 0.2364, 0.1645, 0.6206]], "relaxed_in": "r²SCAN+rVV10", "starting_structure": "a calculated one from the Materials Project"}, "values": {"has_imaginary_modes": false, "highest_frequency_cm-1": 436, "optical_frequencies_at_gamma_cm-1": [24, 31, 31, 37, 38, 42, 44, 46, 55, 64, 66, 75, 83, 86, 92, 124, 125, 131, 133, 135, 141, 144, 146, 153, 158, 165, 168, 175, 179, 181, 187, 196, 199, 200, 210, 220, 220, 232, 240, 387, 394, 394, 408, 409, 424], "highest_longitudinal_frequency_at_gamma_cm-1": 434, "frequencies_at_zone_boundary_cm-1": {"q = (0, 1/2, 0)": [20, 23, 26, 29, 30, 34, 35, 37, 38, 45, 57, 60, 66, 66, 75, 76, 90, 92, 120, 128, 128, 132, 136, 143, 146, 150, 155, 158, 159, 161, 176, 179, 184, 185, 196, 198, 200, 211, 218, 220, 234, 242, 387, 398, 399, 402, 411, 436], "q = (1/2, 1/2, 0)": [21, 21, 26, 26, 31, 31, 43, 43, 56, 56, 60, 60, 68, 68, 87, 87, 105, 105, 115, 115, 126, 126, 140, 140, 146, 146, 152, 152, 164, 164, 173, 173, 183, 183, 199, 199, 210, 210, 220, 220, 236, 236, 392, 392, 399, 399, 420, 420], "q = (0, 1/2, 1/2)": [23, 23, 32, 32, 34, 34, 37, 37, 43, 43, 57, 57, 59, 59, 78, 78, 102, 102, 125, 125, 130, 130, 132, 132, 150, 150, 164, 164, 170, 170, 173, 173, 178, 178, 197, 197, 203, 203, 218, 218, 240, 240, 395, 395, 406, 406, 425, 425], "q = (0, 0, 1/2)": [23, 23, 30, 30, 36, 36, 37, 37, 39, 39, 51, 51, 62, 62, 79, 79, 96, 96, 124, 124, 126, 126, 139, 139, 150, 150, 163, 163, 171, 171, 177, 177, 178, 178, 197, 197, 202, 202, 219, 219, 240, 240, 393, 393, 409, 409, 424, 424], "q = (1/2, 1/2, 1/2)": [23, 23, 29, 29, 35, 35, 42, 42, 46, 47, 59, 59, 71, 71, 86, 86, 112, 112, 123, 123, 128, 128, 136, 136, 152, 152, 156, 156, 165, 165, 168, 168, 177, 177, 198, 198, 209, 209, 217, 217, 239, 240, 398, 399, 400, 400, 421, 421], "q = (1/2, 0, 1/2)": [24, 24, 30, 30, 38, 38, 41, 41, 44, 44, 58, 58, 69, 69, 85, 85, 108, 108, 119, 119, 129, 129, 134, 134, 151, 151, 157, 157, 168, 168, 171, 171, 179, 179, 198, 198, 210, 211, 216, 216, 240, 240, 396, 396, 402, 402, 421, 421], "q = (1/2, 0, 0)": [25, 25, 26, 26, 34, 34, 38, 38, 46, 46, 58, 58, 75, 75, 84, 84, 99, 99, 116, 116, 131, 131, 141, 141, 144, 144, 147, 147, 171, 171, 177, 177, 180, 180, 197, 197, 213, 213, 220, 220, 235, 235, 391, 391, 406, 406, 414, 414]}, "dispersion_cm-1": {"(ζ, 0, 0)": {"ζ = 0": [0, 0, 0, 24, 31, 31, 37, 38, 42, 44, 46, 55, 64, 66, 75, 83, 86, 92, 125, 128, 131, 133, 135, 141, 144, 146, 153, 158, 165, 168, 175, 179, 181, 187, 199, 200, 208, 210, 220, 220, 233, 240, 394, 394, 402, 408, 409, 424], "ζ = 1/4*": [14, 15, 24, 27, 33, 35, 40, 41, 44, 47, 51, 57, 69, 70, 76, 83, 87, 95, 120, 128, 131, 133, 136, 142, 145, 145, 148, 156, 164, 172, 176, 178, 180, 185, 197, 201, 206, 214, 220, 221, 233, 238, 392, 394, 404, 406, 410, 421], "ζ = 1/2": [25, 25, 26, 26, 34, 34, 38, 38, 46, 46, 58, 58, 75, 75, 84, 84, 99, 99, 116, 116, 131, 131, 141, 141, 144, 144, 147, 147, 171, 171, 177, 177, 180, 180, 197, 197, 213, 213, 220, 220, 235, 235, 391, 391, 406, 406, 414, 414]}, "(0, ζ, 0)": {"ζ = 0": [0, 0, 0, 24, 31, 31, 37, 38, 42, 44, 46, 55, 64, 66, 75, 83, 86, 95, 123, 125, 133, 134, 135, 141, 144, 146, 153, 157, 165, 169, 175, 179, 181, 187, 196, 199, 200, 210, 220, 220, 233, 243, 387, 394, 394, 409, 410, 434], "ζ = 1/4*": [13, 16, 24, 30, 32, 35, 37, 39, 40, 45, 46, 57, 60, 67, 74, 82, 86, 94, 126, 128, 129, 131, 134, 142, 146, 148, 155, 155, 163, 165, 176, 179, 183, 186, 196, 198, 200, 211, 219, 220, 233, 243, 387, 395, 397, 407, 410, 435], "ζ = 1/2": [20, 23, 26, 29, 30, 34, 35, 37, 38, 45, 57, 60, 66, 66, 75, 76, 90, 92, 120, 128, 128, 132, 136, 143, 146, 150, 155, 158, 159, 161, 176, 179, 184, 185, 196, 198, 200, 211, 218, 220, 234, 242, 387, 398, 399, 402, 411, 436]}, "(0, 0, ζ)": {"ζ = 0": [0, 0, 0, 24, 31, 31, 37, 38, 42, 44, 46, 55, 64, 66, 75, 83, 86, 92, 123, 125, 131, 133, 136, 143, 144, 146, 154, 157, 165, 168, 175, 179, 185, 187, 196, 199, 200, 212, 220, 222, 234, 240, 387, 394, 404, 408, 416, 424], "ζ = 1/4*": [16, 18, 24, 29, 34, 36, 37, 41, 42, 43, 49, 51, 63, 63, 74, 80, 83, 97, 124, 124, 131, 133, 141, 142, 142, 149, 159, 162, 165, 168, 176, 177, 183, 183, 197, 198, 198, 210, 219, 220, 238, 240, 389, 394, 406, 409, 419, 425], "ζ = 1/2": [23, 23, 30, 30, 36, 36, 37, 37, 39, 39, 51, 51, 62, 62, 79, 79, 96, 96, 124, 124, 126, 126, 139, 139, 150, 150, 163, 163, 171, 171, 177, 177, 178, 178, 197, 197, 202, 202, 219, 219, 240, 240, 393, 393, 409, 409, 424, 424]}}, "density_of_states": {"bin_width_cm-1": 25, "percent_of_modes": [4, 16, 9, 7, 5, 13, 11, 10, 8, 4, 0, 0, 0, 0, 0, 5, 7, 1]}, "mean_frequency_cm-1": 157, "mean_frequency_by_element_cm-1": {"Ag": 75, "Mn": 153, "Si": 355, "Se": 150}, "debye_temperature_of_the_mean_frequency_K": 301, "widest_gap_cm-1": 144, "branch_groups": [{"branches": 34, "range_cm-1": [0, 187], "kinetic_energy_percent": {"Se": 53, "Ag": 35}}, {"branches": 6, "range_cm-1": [196, 222], "kinetic_energy_percent": {"Se": 60, "Mn": 38}}, {"branches": 2, "range_cm-1": [232, 243], "kinetic_energy_percent": {"Se": 61, "Mn": 38}}, {"branches": 6, "range_cm-1": [387, 436], "kinetic_energy_percent": {"Si": 83, "Se": 16}}], "zero_point_energy_meV_per_atom": 29.2, "vibrational_free_energy_meV_per_atom": {"50 K": 27, "100 K": 21, "200 K": -5, "298 K": -41, "600 K": -196, "1000 K": -460}, "vibrational_entropy_J_per_K_mol_atoms": {"50 K": 8.2, "100 K": 17.5, "200 K": 31.1, "298 K": 40.1, "600 K": 56.9, "1000 K": 69.5}, "isochoric_heat_capacity_J_per_K_mol_atoms": {"50 K": 10.1, "100 K": 16.8, "200 K": 21.8, "298 K": 23.3, "600 K": 24.5, "1000 K": 24.8}, "isochoric_specific_heat_at_298_K_J_per_g_K": 0.304, "mean_on_site_force_constant_N_per_m": {"Ag": 52, "Mn": 93, "Si": 231, "Se": 134}, "rms_displacement_along_one_axis_at_298_K_Å": {"Ag": 0.203, "Mn": 0.154, "Si": 0.118, "Se": 0.143}, "rms_displacement_along_one_axis_at_0_K_Å": {"Ag": 0.057, "Mn": 0.055, "Si": 0.05, "Se": 0.048}, "rms_displacement_by_axis_at_298_K_Å": {"Ag": {"a": 0.237, "b": 0.19, "c": 0.175}, "Mn": {"a": 0.145, "b": 0.161, "c": 0.156}, "Si": {"a": 0.116, "b": 0.122, "c": 0.117}, "Se": {"a": 0.15, "b": 0.141, "c": 0.138}}}, "ground_state": {"method": "r²SCAN+rVV10", "program": "dft", "energy_above_hull_meV_per_atom": 25, "magnetic_order": "antiferromagnetic"}, "notes_on_the_results": {"notes": ["The zone's boundary is listed only where a wave doubles the cell. The softest mode there has 48% of its kinetic energy on Ag and 43% on Se, and moves the atoms mostly along a. Ag moves furthest.", "The forces are those of its calculated antiferromagnetic order at 0 K."]}, "run_times": {"this_property": ["r²SCAN+rVV10 single point, 217 runs (spin-polarised): from 34 s (32 atoms, 32 k-points) to 2.3 min (64 atoms, 16 k-points) on 16 vCPUs (AMD EPYC), summing to 4.9 h.", "PBEsol+U single point (32 atoms, 16 k-points, spin-polarised): 51 s on 4 vCPUs (AMD EPYC).", "PBEsol+U single point, 2 runs (32 atoms, spin-polarised): 42 s (54 k-points) and 53 s (64 k-points) on 16 vCPUs (AMD EPYC).", "PBEsol+U relaxation (32 atoms, 32 k-points, spin-polarised, 5 steps): 87 s on 16 vCPUs (AMD EPYC).", "PBEsol+U single point with band energies, 3 runs (32 atoms, 54 k-points, spin-polarised): from 36 s (bands at 6 k-points) to 2.5 min (bands at 88 k-points) on 16 vCPUs (AMD EPYC), summing to 3.8 min.", "PBEsol+U DFPT permittivity and Born charges with their ground state (32 atoms, 32 k-points, further k-points of its own for the field's response, spin-polarised): 12 min on 16 vCPUs (AMD EPYC).", "phonopy, phonon spectrum and thermal properties from given force constants (16 atoms): 8 s on 4 vCPUs (Intel Xeon).", "phonopy, phonon density of states from given force constants (16 atoms): 3 s on 4 vCPUs (Intel Xeon).", "phonopy, phonon dispersion from given force constants (16 atoms): 1 s on 4 vCPUs (Intel Xeon).", "Together these used 84 vCPU-hours."]}}